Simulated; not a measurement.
{"formula": "MnPtSn", "space_group": "F-43m", "property": "relaxed structure and ground state", "method": {"name": "LDA", "program": "dft", "in_general": "The crystal is relaxed with density functional theory in a plane-wave PAW code, using LDA, the local density approximation, with spin. DFT starts from a learned potential's guess (PET-MAD or PET-OMat) where that lies near the starting structure, and from the starting structure too where the guess goes far. A few collinear magnetic orders are tried wherever a moment survives, and the relaxation keeps the starting symmetry unless such an order lowers it. All this is at 0 K, for perfectly ordered crystals, without zero-point energy, spin–orbit coupling, a Hubbard U or long-range dispersion forces.", "caveats": ["Its PAW files were made for PBE, and in tests two programs' LDA formation energies typically differed by 0.01 eV per atom, and by 0.02 in oxides."]}, "values": {"volume_Å3_per_atom": 18.41, "density_g_per_cm3": 11.09, "formation_energy_eV_per_atom": -0.127, "band_gap_eV": 0.0, "magnetic_order": "ferromagnetic", "net_spin_moment_μB_per_formula_unit": 3.31, "largest_atomic_spin_moment_μB": 3.34}, "structure": {"cell": {"a": 6.045}, "sites": [["Mn", "4a", 0, 0, 0], ["Pt", "4c", 0.25, 0.25, 0.25], ["Sn", "4b", 0.5, 0.5, 0.5]], "relaxed_in": "LDA", "starting_structure": "a measured one from the Crystallography Open Database", "before_relaxation": {"space_group": "F-43m", "cell": {"a": 6.263}, "sites": [["Mn", "4a", 0, 0, 0], ["Pt", "4c", 0.25, 0.25, 0.25], ["Sn", "4b", 0.5, 0.5, 0.5]]}}, "measured": ["Measured at an unlisted temperature: a = 6.263 Å (Masumoto and Watanabe, Transactions of the Japan Institute of Metals, 1973; COD 1522488). The relaxed volume is 10.1% smaller."], "notes_on_the_results": {"notes": ["Relaxed MnPtSn: space group F-43m, 3 atoms in the primitive cell, 18.41 Å³ per atom, 11.09 g/cm³", "Neighbours: Mn has 4 Pt at 2.62 Å and 6 Sn at 3.02 Å. Pt has 4 Mn at 2.62 Å and 4 Sn at 2.62 Å. Sn has 4 Pt at 2.62 Å and 6 Mn at 3.02 Å.", "Formation energy: −0.127 eV per atom, from α-Mn (space group I-43m), fcc Pt (space group Fm-3m) and white Sn (space group I4_1/amd; LDA puts this form 18 meV per atom lower than grey Sn).", "Magnetism: ferromagnetic, with a net moment of 3.31 μB per formula unit (μ₀M = 0.698 T). The moments within atomic spheres, whose radii are about 0.4 of each atom's shortest bond and so grow with it, are Mn 3.34, Pt 0.05, Sn −0.07 μB.", "This is the lowest state found from five collinear starts. On the structure relaxed from parallel spins, rougher runs with fewer k-points give the states these energies in meV per Mn, by the share of Mn–Mn pairs that are opposed: parallel, 0; 1/4 at 4.28 Å and half at 6.05 Å, +57; half at 4.28 Å and all at 6.05 Å, +112; 2/3 at 4.28 Å and none at 6.05 Å, +136. With each relaxed and with the full k-points, the best other state of short period lies 90 meV per Mn higher. An order that turns over less often, as with two layers up and two down, or unevenly, as with one spin in four, lies closer to parallel spins, at +52 meV per Mn with the full k-points, but isn't counted as the best other state. The list leaves out further states, from +138 up.", "Band gap (LDA): none, so it is a metal. The density of states at the Fermi level, averaged over about 0.1 eV, is 0.58 per eV per atom. Its spin polarisation is 8%, in favour of the minority spin. It isn't a half-metal: the minority spin has a gap of 0.70 eV, but the Fermi level lies 0.24 eV below it."]}, "run_times": {"this_calculation": ["LDA single point, 8 runs (spin-polarised): from 5 s (3 atoms, 6×6×6 k-mesh) to 37 s (12 atoms, 432 k-points) on 4 vCPUs (Intel Xeon), summing to 2.8 min.", "LDA relaxation, 3 runs (spin-polarised): from 8 s (3 atoms, 9×9×9 k-mesh, 5 steps) to 22 s (3 atoms, 16×16×16 k-mesh, 4 steps) on 4 vCPUs (Intel Xeon), summing to 50 s.", "LDA relaxation (12 atoms, 196 k-points, spin-polarised, 5 steps): 20 s on 16 vCPUs (AMD EPYC).", "LDA single point with band energies, 2 runs (3 atoms, 16×16×16 k-mesh, spin-polarised): 14 s (bands at 25 k-points) and 18 s (bands at 132 k-points) on 4 vCPUs (Intel Xeon).", "Together these used 22 vCPU-minutes."]}}